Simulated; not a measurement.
{"formula": "Ba2Zn(P3O9)2(O2)5", "space_group": "C2/c", "property": "electric field gradients and quadrupole couplings", "method": {"name": "r²SCAN", "program": "dft", "known_error": "In our tests on 74 crystals, none a known magnet or with a U, 83 quadrupole couplings lay typically 10% from the measured ones, but small ones can be far off, and in four salts with nearly degenerate d orbitals Fe's Mössbauer splittings were mostly 1.6 to 3 times too large."}, "notes": ["The gradients are for atoms at rest. Vzz is the tensor's principal value of largest size. A coupling is the size of eQVzz/h, for the isotope's tabulated quadrupole moment Q (Stone, IAEA, INDC(NDS)-0833, 2021). A site's number counts its element's sites in the structure's order.", "The gradients are those of the magnetic state, whose order, uneven filling of the orbitals or slight distortion can give a site a gradient or an asymmetry that the structure's symmetry forbids. Where it makes a site's atoms differ, the largest is given. An NQR line leaves out the hyperfine field of that order, which would split it.", "The remaining notes are on the crystal's structure and ground state.", "Where the moments lie on non-metals, the gap in r²SCAN can be far narrower than a hybrid functional's.", "r²SCAN can choose the wrong magnetic order, or give one to a crystal that really has none."], "caution": "Some of these results are doubtful; see the notes after them.", "structure": {"cell": {"a": 26.755, "b": 7.441, "c": 13.56, "beta": 102.61}, "sites": [["Ba", "8f", 0.2103, 0.1573, 0.2702], ["Zn", "4e", 0, 0.4099, 0.25], ["P", "8f", 0.1096, 0.4175, 0.374], ["P", "8f", 0.1703, 0.3631, 0.0419], ["P", "8f", 0.1842, 0.3405, 0.8353], ["O", "8f", 0.0382, 0.1774, 0.1658], ["O", "8f", 0.0291, 0.1607, 0.0753], ["O", "8f", 0.0515, 0.439, 0.3582], ["O", "8f", 0.064, 0.2609, 0.613], ["O", "8f", 0.0459, 0.4087, 0.6153], ["O", "8f", 0.1316, 0.4788, 0.4866], ["O", "8f", 0.1269, 0.4264, 0.8076], ["O", "8f", 0.1283, 0.2399, 0.3508], ["O", "8f", 0.1418, 0.2352, 0.0929], ["O", "8f", 0.1844, 0.2636, 0.9455], ["O", "8f", 0.1863, 0.1908, 0.7644], ["O", "8f", 0.2164, 0.449, 0.1053], ["O", "8f", 0.2223, 0.489, 0.8402], ["O", "8f", 0.2287, 0.2203, 0.4965]], "relaxed_in": "r²SCAN", "starting_structure": "a calculated one from the Alexandria database"}, "values": {"sites": {"Ba": {"Vzz_1e21_V_per_m2": -9.13, "asymmetry": 0.26, "isotope": "137Ba", "quadrupole_coupling_size_MHz": 52.1, "highest_NQR_line_MHz": 26.3}, "Zn": {"Vzz_1e21_V_per_m2": -19.4, "asymmetry": 0.09, "Vzz_axis": "towards a neighbouring O", "isotope": "67Zn", "quadrupole_coupling_size_MHz": 57.2, "highest_NQR_line_MHz": 17.1}, "P1": {"Vzz_1e21_V_per_m2": -6.1, "asymmetry": 0.79}, "P2": {"Vzz_1e21_V_per_m2": -8.48, "asymmetry": 0.79}, "P3": {"Vzz_1e21_V_per_m2": -7.45, "asymmetry": 0.8}, "O1": {"Vzz_1e21_V_per_m2": 14.9, "asymmetry": 0.12, "isotope": "17O", "quadrupole_coupling_size_MHz": 9.19, "highest_NQR_line_MHz": 2.75}, "O2": {"Vzz_1e21_V_per_m2": 14.2, "asymmetry": 0.07, "isotope": "17O", "quadrupole_coupling_size_MHz": 8.8, "highest_NQR_line_MHz": 2.64}, "O3": {"Vzz_1e21_V_per_m2": 11.1, "asymmetry": 0.49, "isotope": "17O", "quadrupole_coupling_size_MHz": 6.87, "highest_NQR_line_MHz": 1.98}, "O4": {"Vzz_1e21_V_per_m2": 14.4, "asymmetry": 0.05, "isotope": "17O", "quadrupole_coupling_size_MHz": 8.9, "highest_NQR_line_MHz": 2.67}, "O5": {"Vzz_1e21_V_per_m2": 14.6, "asymmetry": 0.06, "isotope": "17O", "quadrupole_coupling_size_MHz": 9.06, "highest_NQR_line_MHz": 2.72}, "O6": {"Vzz_1e21_V_per_m2": 13.9, "asymmetry": 0.41, "isotope": "17O", "quadrupole_coupling_size_MHz": 8.62, "highest_NQR_line_MHz": 2.51}, "O7": {"Vzz_1e21_V_per_m2": 12.1, "asymmetry": 0.69, "isotope": "17O", "quadrupole_coupling_size_MHz": 7.51, "highest_NQR_line_MHz": 2.09}, "O8": {"Vzz_1e21_V_per_m2": 7.58, "asymmetry": 0.04, "isotope": "17O", "quadrupole_coupling_size_MHz": 4.69, "highest_NQR_line_MHz": 1.41}, "O9": {"Vzz_1e21_V_per_m2": 7.54, "asymmetry": 0.27, "isotope": "17O", "quadrupole_coupling_size_MHz": 4.67, "highest_NQR_line_MHz": 1.38}, "O10": {"Vzz_1e21_V_per_m2": 13.2, "asymmetry": 0.53, "isotope": "17O", "quadrupole_coupling_size_MHz": 8.2, "highest_NQR_line_MHz": 2.34}, "O11": {"Vzz_1e21_V_per_m2": 7.85, "asymmetry": 0.06, "isotope": "17O", "quadrupole_coupling_size_MHz": 4.86, "highest_NQR_line_MHz": 1.46}, "O12": {"Vzz_1e21_V_per_m2": 8.01, "asymmetry": 0.2, "isotope": "17O", "quadrupole_coupling_size_MHz": 4.96, "highest_NQR_line_MHz": 1.48}, "O13": {"Vzz_1e21_V_per_m2": 7.76, "asymmetry": 0.2, "isotope": "17O", "quadrupole_coupling_size_MHz": 4.8, "highest_NQR_line_MHz": 1.43}, "O14": {"Vzz_1e21_V_per_m2": 14.3, "asymmetry": 0.14, "isotope": "17O", "quadrupole_coupling_size_MHz": 8.85, "highest_NQR_line_MHz": 2.64}}}, "ground_state": {"method": "r²SCAN", "program": "dft", "energy_above_hull_meV_per_atom": 89, "magnetic_order": "ferromagnetic"}, "notes_on_the_results": {"notes": ["Where the asymmetry is near 1, Vzz's sign and axis say little.", "The remaining notes are on the crystal's structure and ground state.", "The crystal's relaxation moved far from the starting structure."]}, "run_times": {"this_property": ["r²SCAN single point with electric field gradients (74 atoms, 36 k-points, spin-polarised): 4.7 min on 16 vCPUs (Intel Xeon)."]}}